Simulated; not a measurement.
{"formula": "SrCaSn", "space_group": "P-62m", "property": "refractive index and optical absorption", "method": {"name": "r²SCAN with spin–orbit coupling, by independent particles, with the shift that would give HSE06's gap without the coupling, and without excitons, local fields or phonons", "program": "dft"}, "notes": ["Optical spectrum by independent particles, in the DFT code with r²SCAN and spin–orbit coupling, on the structure that r²SCAN relaxed, without excitons, local fields or phonons. Each transition is smeared by 0.1 eV, which limits how well an onset is placed."], "caution": "Some of these results are doubtful; see the notes after them.", "structure": {"cell": {"a": 8.489, "c": 5.063}, "sites": [["Sr", "3f", 0.4211, 0, 0], ["Ca", "3g", 0.7461, 0, 0.5], ["Sn", "1a", 0, 0, 0], ["Sn", "2d", "1/3", "2/3", 0.5]], "relaxed_in": "r²SCAN", "starting_structure": "a calculated one from the Open Quantum Materials Database"}, "values": {"refractive_index_at_589_nm": null, "onset_of_direct_absorption_at_1_per_μm_eV": null}, "ground_state": {"method": "r²SCAN", "program": "dft", "energy_above_hull_meV_per_atom": 31, "magnetic_order": "none"}, "notes_on_the_results": {"notes": ["Since the unshifted direct gap with the coupling is so narrow, none of the figures in these notes is given as a value.", "Every transition is moved up by 0.15 eV, which without the coupling would make the least direct gap 0.31 eV, as in HSE06. The coupling narrows r²SCAN's least direct gap by 0.03 eV, to 0.13 eV, which the shift makes 0.28 eV. It narrows r²SCAN's band gap by 0.03 eV, and the same change turns the 0.31 eV in HSE06 into 0.28 eV.", "Averaged over polarisations, absorption reaches 1 per μm (10⁴ cm⁻¹) at 0.28 eV, which is at the band gap of 0.28 eV, and 10 per μm at 1.39 eV. At 589 nm (2.10 eV) it is 64 per μm.", "Some polarisation reaches 1 per μm at 0.28 eV, and at 1.06 eV all of them do, a spread of 0.77 eV. By axis, it is first reached at 1.06 eV across c and 0.28 eV along c.", "Up to 7 eV, the mean ε₂, smoothed by 0.1 eV, has peaks of 24 at 2.0 eV and 4.8 at 5.3 eV.", "With the ions held, the mean permittivity is 20.67 in the static limit, for a long-wave index of 4.55 and a birefringence of 1.932. At 589 nm the mean refractive index is 3.73 (3.67 across c and 3.97 along c), with a birefringence of 0.294. That photon's energy lies above the direct gap, so the index there is the real part of a complex one, and can change fast with the wavelength. The mean index doesn't rise from 656 nm to 486, where it is 4.75 and 2.53, so it has no Abbe number.", "Sunlight (AM1.5G) offers 69.0 mA/cm² above the band gap of 0.28 eV, of which a film 500 nm thick on a mirror, with no reflection at its front, absorbs 68.0. With only the radiative loss of a perfect absorber with that gap, the film's efficiency would be 4.3%.", "Without the coupling, by the same functional and shift, absorption would reach 1 per μm at 0.31 eV, which is at its band gap of 0.31 eV; the spread between polarisations would be 0.77 eV; at 589 nm the absorption would be 63 per μm and the index 3.70; the film's efficiency would be 5.4%.", "The shift exceeds the unshifted direct gap with the coupling, so the strength of the absorption near the edge is uncertain. The coupling could be strong enough here to have inverted the bands, which this crystal's symmetry wouldn't show. If it has, this isn't an ordinary insulator's spectrum. With the coupling the unshifted direct gap is under 0.15 eV. In this sum one k-point at so narrow a gap stands for its whole cell of the mesh, or is missed, so the absorption near the edge and the permittivity can be out several times over.", "The remaining notes are on the crystal's structure and ground state.", "The crystal lies 31 meV per atom above another structure of this formula, a measured one (COD 1528699) in space group Pnma.", "In r²SCAN, a gap as narrow as this crystal's is often half the real one, or less."], "on_the_method": {"known_error": "Our tests don't cover a spectrum that fails its checks."}}, "run_times": {"this_property": ["r²SCAN single point, 2 runs (9 atoms): 14 s (45 k-points) and 24 s (200 k-points) on 4 vCPUs (Intel Xeon).", "HSE06 single point with band energies, 3 runs (9 atoms, 96 k-points): from 27 s (bands at 2 k-points) to 2.2 min (bands at 3 k-points) on 16 vCPUs, summing to 3.2 min.", "r²SCAN+SOC single point with band energies (9 atoms, 96 k-points, with a search for the band edges over many further k-points): 9 s on 16 vCPUs (AMD EPYC).", "r²SCAN+SOC ground state and band symmetries (9 atoms, 96 k-points): 26 s on 16 vCPUs (AMD EPYC).", "r²SCAN+SOC single point with independent-particle optics (9 atoms, 112 k-points, 7,168-point k-mesh for the optics, 272 bands): 6.8 min on 16 vCPUs (AMD EPYC).", "r²SCAN single point with independent-particle optics (9 atoms, 112 k-points, 7,168-point k-mesh for the optics, 136 bands): 3.1 min on 16 vCPUs (Intel Xeon).", "r²SCAN single point with independent-particle optics (9 atoms, 175 k-points, 136 bands, k·p interpolation between the k-points): 2.4 min on 4 vCPUs (Intel Xeon).", "Together these used 3.8 vCPU-hours."]}}